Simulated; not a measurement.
{"formula": "K2MgU2Se6", "space_group": "C2/m", "property": "plasma frequency and Fermi velocity", "method": {"name": "r²SCAN+rVV10", "program": "The DFT code and BoltzTraP2 26.3.1", "known_error": "In our tests on 28 metals, its plasma frequencies missed the measured ones by 13% in the median and were mostly too high, most of all in the magnets Fe and FeSn, at 1.7 and 2.6 times the measured."}, "notes": ["BoltzTraP2 interpolated the bands from 4172 irreducible k-points. The sums over the Fermi surface are at 300 K, without spin–orbit coupling. The plasma frequency is Drude's, unscreened. All electrons are taken to have one mean free path λ, which isn't calculated. Correlations that make electrons heavier are left out.", "In reality an actinide's 5f bands are much changed by spin–orbit coupling and by correlation, which are left out, so these figures are only a rough guide wherever those bands reach the Fermi level.", "These are the figures of the magnetic order that is given, and can change much with that order.", "The remaining notes are on the crystal's structure and ground state.", "A partly filled 5f shell has several states in r²SCAN, and a calculation can end in one that is up to 0.1 eV per atom above the lowest, with another gap and another ranking of the magnetic orders.", "The ground state's moments on uranium are the spins alone, without the orbital moments that spin–orbit coupling brings. The real moments on uranium, and their order, may be quite different, or they may vanish.", "r²SCAN puts the filled 5f levels of uranium too high and the empty ones too low, which can close a gap, and then makes its magnetic order unreliable.", "The ground state's two gaps alone don't show whether spin–orbit coupling has inverted the bands.", "r²SCAN+rVV10 can give a metal moments that are too large, or that the real one lacks, and can choose the wrong order."], "caution": "Some of these results are doubtful; see the notes after them.", "structure": {"cell": {"a": 7.095, "b": 12.284, "c": 8.039, "beta": 106.96}, "sites": [["K", "4g", 0, 0.1652, 0], ["Mg", "2c", 0, 0, 0.5], ["U", "4h", 0, 0.3338, 0.5], ["Se", "4i", 0.2626, 0, 0.3006], ["Se", "8j", 0.2331, 0.1666, 0.7025]], "relaxed_in": "r²SCAN+rVV10", "starting_structure": "a calculated one from the Alexandria database"}, "values": {"plasma_frequency_eV": 0.49, "rms_fermi_velocity_1e5_m_per_s": 1.13, "resistivity_times_mean_free_path_1e-16_ohm_m2": 256, "lowest_plasma_frequency_eV": 0.03, "highest_plasma_frequency_eV": 0.81, "resistivity_times_mean_free_path_along_best_axis_1e-16_ohm_m2": 94.3, "resistivity_times_mean_free_path_along_worst_axis_1e-16_ohm_m2": null, "spin_polarisation_of_current_percent": 100}, "ground_state": {"method": "r²SCAN+rVV10", "program": "dft", "energy_above_hull_meV_per_atom": 21, "magnetic_order": "ferromagnetic", "kind_of_order_is_decided_in_this_method": false}, "notes_on_the_results": {"notes": ["The plasma frequency is 0.81 eV along a, 0.23 along b and 0.03 normal to the ab plane, with a root mean square of 0.49.", "The resistivity times λ is 94.3 × 10⁻¹⁶ Ω m² along a, 914 along b and 42000 normal to the ab plane, with a harmonic mean of 256. A product of over 999 isn't given as a value, since it is only rough, and the k-mesh's noise can make it far too low.", "The mean plasma frequency is 0.49 eV for the majority spin and 0.00 eV for the minority spin, which add in squares. In these sums the two spins have 0.22 and 0.00 states per eV and atom. With one relaxation time, the current's spin polarisation is 100%, in favour of the majority spin.", "A plasma frequency under 0.2 eV may be mostly the k-mesh's noise.", "In this method it has few carriers, whose number rests on a slight overlap of the bands, so these figures are only rough.", "The remaining notes are on the crystal's structure and ground state.", "The magnetic order is undecided, since the lowest states are too close to rank with confidence."]}, "run_times": {"this_property": ["r²SCAN+rVV10 single point with band energies, 15 runs (11 atoms, 288 k-points, spin-polarised): from 33 s (bands at 72 k-points) to 2.2 min (bands at 320 k-points) on 16 vCPUs, summing to 17 min.", "BoltzTraP2, band interpolation and Boltzmann transport, 4 runs (11 atoms, 4 bands): from 4 s (72 irreducible k-points) to 14 s (1,430 irreducible k-points) on 4 vCPUs (AMD EPYC), summing to 27 s.", "BoltzTraP2, band interpolation and Boltzmann transport (11 atoms, 4 bands, 4,172 irreducible k-points): 43 s on 32 vCPUs (AMD EPYC).", "Together these used 5.0 vCPU-hours."]}}